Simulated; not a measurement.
{"formula": "GaMo4S8", "space_group": "F-43m", "property": "refractive index and optical absorption", "method": {"name": "r²SCAN by independent particles, moved to HSE06's gap, without excitons, local fields, phonons or spin–orbit coupling", "program": "dft", "known_error": "We have no test on magnets, and in our tests on 54 other crystals with direct gaps over 1.2 eV, it missed the refractive index measured below the gap by 3% on average."}, "notes": ["The onsets share the error of HSE06's gap. We have no test on such magnets, and in our tests on 44 magnetic insulators of 3d metals HSE06 missed the measured gap by 0.7 eV on average.", "Coordinates of k are in the reciprocal axes of the conventional cell.", "The remaining notes are on the crystal's structure and ground state.", "r²SCAN can choose the wrong magnetic order, or give one to a crystal that really has none."], "caution": "Some of these results are doubtful; see the notes after them.", "values": {"refractive_index_at_long_wavelengths": 3.34, "electronic_permittivity": 11.2, "refractive_index_at_589_nm": 3.61, "abbe_number": null, "onset_of_direct_absorption_at_1_per_μm_eV": 1.1, "onset_above_band_gap_eV": 0.1, "onset_of_direct_absorption_at_10_per_μm_eV": 1.35, "direct_absorption_at_589_nm_per_μm": 8.7, "efficiency_of_an_ideal_solar_cell_0.5_μm_thick_by_direct_absorption_percent": 21.4}, "structure": {"cell": {"a": 9.791}, "sites": [["Ga", "4a", 0, 0, 0], ["Mo", "16e", 0.3984, 0.3984, 0.3984], ["S", "16e", 0.135, 0.135, 0.135], ["S", "16e", 0.6331, 0.6331, 0.6331]], "relaxed_in": "r²SCAN", "starting_structure": "a measured one from the Crystallography Open Database"}, "ground_state": {"method": "r²SCAN", "program": "dft", "energy_above_hull_meV_per_atom": 0, "magnetic_order": "ferromagnetic", "kind_of_order_is_decided_in_this_method": false}, "notes_on_the_results": {"notes": ["Every transition is moved up by 0.67 eV, which makes the least direct gap 1.10 eV, as in HSE06. The band gap in HSE06 is 1.00 eV, and without phonons nothing is absorbed between the two.", "The transition across r²SCAN's least direct gap, at a point near k = (0.8, 0.5, 0.2), is weak: its Kane energy 2|p|²/m is 0.02 eV, as a mean over polarisations. The first transition at that point whose mean Kane energy is 1 eV or more lies 2.51 eV higher.", "Up to 8 eV, the mean ε₂, smoothed, has 5 peaks, of which the lowest in energy and the most prominent are 3.7 at 1.4 eV, 10 at 3.4 eV, 13 at 4.5 eV and 14 at 6.5 eV.", "Light of 589 nm lies above the direct gap, so the index there is the real part of a complex one, which we haven't tested and which can change fast with the wavelength. The mean index rises by 0.4072 from 656 to 486 nm, for an Abbe number of 6.4, which doesn't count, since the crystal absorbs at or near those wavelengths.", "Sunlight (AM1.5G) offers 48.3 mA/cm² above the band gap of 1.00 eV, of which a film 500 nm thick on a mirror, with no reflection at its front, absorbs 33.3. With only the radiative loss of a perfect absorber with that gap, a film's efficiency would be 21.4%. That is as uncertain as the absorption near the edge.", "The shift exceeds the gap that it corrects, so the strength of the absorption near the edge is uncertain. Where that absorption is strong, the index is uncertain too, even at long wavelengths. In a magnet one shift for all transitions is crude, and those within an ion's own shell, which colour many such crystals, are missing. Its magnetic order, with its orbitals, has less symmetry than the given structure, and so adds to any difference between polarisations. Domains, or warmth, would average that part out.", "The order of its spins splits polarisations that the given structure makes alike, so the spread of the onsets is unsure, and the birefringence may owe something to that order.", "HSE06 can hold up moments and open a false gap in a compound of a 4d or 5d metal that is really a metal, as many ruthenates and molybdates are.", "The remaining notes are on the crystal's structure and ground state.", "The magnetic order is undecided, since the lowest states are too close to rank with confidence.", "A distortion to a lower symmetry strains the crystal by up to 1.2% and shifts atoms by up to 0.05 Å, which is averaged out in the structure that is given.", "In r²SCAN, a gap as narrow as this crystal's is often half the real one, or less."]}, "run_times": {"this_property": ["HSE06 single point with band energies (13 atoms, 3×3×3 k-mesh, bands at 4 k-points, spin-polarised): 60 s on 16 vCPUs (AMD EPYC).", "PBEsol+U single point (13 atoms, 16 k-points, spin-polarised): 8 s on 4 vCPUs (AMD EPYC).", "HSE06 single point (13 atoms, 3×3×3 k-mesh, spin-polarised): 33 s on 16 vCPUs (AMD EPYC).", "r²SCAN single point with independent-particle optics, 2 runs (13 atoms, 243 k-points, spin-polarised): 32 s (1 k-point for the optics, 36 empty bands) and 4.2 min (67 empty bands) on 16 vCPUs (AMD EPYC).", "Together these used 1.7 vCPU-hours."]}}